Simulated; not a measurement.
{"formula": "TiSb", "space_group": "P2_13", "property": "Mössbauer parameters", "of": {"nucleus": "121Sb"}, "method": {"name": "r²SCAN", "program": "dft", "known_error": "In our tests its isomer shifts missed 16 measured ones by 0.5 mm/s on average, and its quadrupole couplings missed 83 measured ones of various elements, three of them Sb's, by 10% in the median."}, "notes": ["The parameters are for atoms at rest. Velocities are for the γ ray of 37.13 keV. The coupling is eQVzz, for the ground level's tabulated quadrupole moment Q of −543 mb (Stone, IAEA, INDC(NDS)-0833, 2021).", "The isomer shift is against InSb, from the density at the nucleus by a straight line that is fitted to the measured shifts of 16 sites. In our tests that line put InSb itself at +0.47 mm/s, and not at zero. How well it ranks similar crystals hasn't been tested.", "Spin–orbit coupling is left out, which can move the gradients at and beside Sb. In our tests it moved some heavy elements' by next to nothing, and Bi's in Bi₂Se₃ by over half."], "structure": {"cell": {"a": 5.393}, "sites": [["Ti", "4a", 0.109, 0.109, 0.109], ["Sb", "4a", 0.4079, 0.4079, 0.4079]], "relaxed_in": "r²SCAN", "starting_structure": "a calculated one from the Open Quantum Materials Database"}, "values": {"sites": {"Sb": {"isomer_shift_mm_per_s": 0.72, "quadrupole_coupling_mm_per_s": 3.56, "Vzz_1e21_V_per_m2": -8.13, "asymmetry": 0, "Vzz_axis": "along ⟨111⟩ (towards a neighbouring Ti)"}}}, "ground_state": {"method": "r²SCAN", "program": "dft", "energy_above_hull_meV_per_atom": 34, "magnetic_order": "none"}, "notes_on_the_results": {"notes": ["By Löwdin's projections, Sb's valence shell holds 1.61 s and 3.64 p electrons, of which the p orbital along the axis of Vzz holds 1.25 electrons, and the two across it 1.20 each on average. These counts move charge from anions to cations, so they compare only between sites with like neighbours, and to about 0.03 electron. In our tests an imbalance of under 0.2 electron followed the gradient poorly. In a few test crystals an s electron was worth about −19 mm/s of shift, and a p electron +1.", "The remaining notes are on the crystal's structure and ground state.", "The crystal lies 34 meV per atom above another structure of this formula, a measured one (COD 1531830) in space group P6_3/mmc."]}, "run_times": {"this_property": ["r²SCAN single point with electric field gradients (8 atoms, 2,662 k-points): 17 s on 16 vCPUs (AMD EPYC).", "r²SCAN single point with electric field gradients (8 atoms, 1,372 k-points): 31 s on 4 vCPUs (AMD EPYC).", "r²SCAN single point (8 atoms, 9×9×9 k-mesh): 15 s on 4 vCPUs (AMD EPYC).", "Together these used 7.6 vCPU-minutes."]}}